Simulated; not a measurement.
{"formula": "C11H20Cl3GaN2", "space_group": "P-1", "property": "spin–orbit splittings at the band edges", "method": {"name": "r²SCAN with spin–orbit coupling", "program": "dft", "known_error": "In our tests on 11 semiconductors with no atom heavier than tellurium, r²SCAN's split-off energies were typically 5% under the measured ones (in Carrier and Wei, arXiv:cond-mat/0403409), while its gaps are usually too narrow, and its spin splittings have had only one test against measurement (Sakano et al., arXiv:1205.3005)."}, "notes": ["The bands, and so the gap, were made self-consistent with spin–orbit coupling, with no atom moved.", "The crystal has an inversion, which with time reversal keeps every level twofold, so no band's spins are split.", "Coordinates of k are in the reciprocal axes of the conventional cell.", "The remaining notes are on the crystal's structure and ground state.", "In a crystal of molecules, the gap in r²SCAN+rVV10 was typically 35 to 45% narrower than by G₀W₀ in our tests."], "values": {"r²SCAN_gap_without_the_coupling_eV": 4.38, "r²SCAN_gap_with_the_coupling_eV": 4.38, "valence_top_at": "zone-boundary point k = (0.5, −0.5, 0)", "conduction_bottom_at": "zone-boundary point k = (0.5, 0, 0)", "valence_spin_splitting_meV": 0, "valence_spin_splitting_coefficient_α_eV_Å": 0, "conduction_spin_splitting_meV": 0, "conduction_spin_splitting_coefficient_α_eV_Å": 0}, "structure": {"cell": {"a": 9.128, "b": 9.344, "c": 10.21, "alpha": 99.92, "beta": 97.83, "gamma": 117.96}, "sites": [["N", "2i", 0.1584, 0.1777, 0.2755], ["N", "2i", 0.249, 0.001, 0.2524], ["H", "2i", 0.0064, 0.2265, 0.0545], ["H", "2i", 0.0475, 0.6266, 0.5981], ["H", "2i", 0.0549, 0.6399, 0.8531], ["H", "2i", 0.06, 0.2871, 0.4886], ["H", "2i", 0.0891, 0.8727, 0.7536], ["H", "2i", 0.1108, 0.7464, 0.1735], ["H", "2i", 0.1638, 0.4277, 0.1607], ["H", "2i", 0.1766, 0.472, 0.4369], ["H", "2i", 0.214, 0.8026, 0.4221], ["H", "2i", 0.28, 0.6749, 0.3281], ["H", "2i", 0.3048, 0.6964, 0.0729], ["H", "2i", 0.3315, 0.8845, 0.0376], ["H", "2i", 0.3412, 0.6734, 0.6451], ["H", "2i", 0.4011, 0.5267, 0.3958], ["H", "2i", 0.428, 0.4915, 0.227], ["H", "2i", 0.4042, 0.8182, 0.805], ["H", "2i", 0.4004, 0.8846, 0.6532], ["H", "2i", 0.4292, 0.8885, 0.4071], ["H", "2i", 0.4849, 0.8886, 0.1676], ["H", "2i", 0.4278, 0.4994, 0.6363], ["Ga", "2i", 0.137, 0.1655, 0.782], ["C", "2i", 0.0365, 0.2402, 0.2697], ["C", "2i", 0.0391, 0.319, 0.1509], ["C", "2i", 0.0593, 0.35, 0.4081], ["C", "2i", 0.1066, 0.0123, 0.2471], ["C", "2i", 0.245, 0.8385, 0.2217], ["C", "2i", 0.2953, 0.8, 0.3537], ["C", "2i", 0.3346, 0.272, 0.3008], ["C", "2i", 0.3489, 0.8285, 0.1196], ["C", "2i", 0.392, 0.1598, 0.2872], ["C", "2i", 0.4372, 0.4568, 0.3235], ["C", "2i", 0.4296, 0.8037, 0.7033], ["Cl", "2i", 0.1847, 0.4224, 0.8044], ["Cl", "2i", 0.2379, 0.1069, 0.6086], ["Cl", "2i", 0.288, 0.1664, 0.9687]], "relaxed_in": "r²SCAN+rVV10", "starting_structure": "a measured one from the Crystallography Open Database"}, "ground_state": {"method": "r²SCAN+rVV10", "program": "dft", "energy_above_hull_meV_per_atom": 102, "magnetic_order": "none"}, "notes_on_the_results": {"notes": ["Without the coupling, neither edge is a threefold level that lies clear of the other bands, so no split-off energy is given.", "The remaining notes are on the crystal's structure and ground state.", "Its volume ends 8% smaller than in the measured structure from which it began. The calculation leaves out thermal and zero-point expansion."]}, "run_times": {"this_property": ["r²SCAN single point, 2 runs (74 atoms): 11 s (18 k-points) and 33 s (60 k-points) on 16 vCPUs.", "r²SCAN single point with band energies, 3 runs (74 atoms, 18 k-points): from 14 s (bands at 30 k-points) to 31 s (bands at 97 k-points) on 16 vCPUs (AMD EPYC), summing to 73 s.", "r²SCAN+SOC single point with band energies (74 atoms, 18 k-points, with a search for the band edges over many further k-points): 25 s on 16 vCPUs (AMD EPYC).", "Together these used 38 vCPU-minutes."]}}